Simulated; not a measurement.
{"formula": "Rb2BaCr2O8", "space_group": "R-3m", "property": "vacancy", "of": {"defect": "Rb vacancy", "charge": 0}, "method": {"name": "r²SCAN supercell, relaxed in a fixed cell", "program": "dft", "known_error": "In 25 pure metals the vacancy's energy was 0.3 eV from the measured one on average and up to 1.1 eV off, and five vacancies other than O's in compounds with a gap were 0.2 to 1.1 eV too low; no alloy or metallic compound was checked, and of magnetic compounds only two oxides, whose O vacancies were 0.3 and 0.9 eV too high."}, "notes": ["It is in a supercell of 65 atoms that repeats every 10.0 Å.", "In the compound the chemical potential of Rb is at most its element's, and wherever it is lower, the vacancy costs less by as much.", "Only the neutral defect was calculated, though in a crystal with a gap a charged one may cost less.", "The remaining notes are on the crystal's structure and ground state.", "In a chromate or an alkali metal's vanadate, the gap in r²SCAN can be too wide, as four were by 15 to 23% in our tests."], "caution": "Some of these results are doubtful; see the notes after them.", "values": {"formation_energy_with_its_atom_put_in_its_element_eV": 5.78, "the_same_with_no_atom_moved_eV": 6.09, "element_as": "bcc Rb (space group Im-3m)", "change_of_net_moment_muB": 1.0}, "structure": {"cell": {"a": 5.788, "c": 22.318}, "sites": [["Rb", "6c", 0, 0, 0.2007], ["Ba", "3a", 0, 0, 0], ["Cr", "6c", 0, 0, 0.4027], ["O", "6c", 0, 0, 0.3295], ["O", "18h", 0.1548, 0.8452, 0.5731]], "relaxed_in": "r²SCAN", "starting_structure": "a calculated one from the Materials Cloud three-dimensional crystals database, as copied in the data set Massive Atomic Diversity"}, "ground_state": {"method": "r²SCAN", "program": "dft", "energy_above_hull_meV_per_atom": 0, "magnetic_order": "none"}, "notes_on_the_results": {"notes": ["Relaxing moves the nearest atoms: 10 O by 0.03 to 0.22 Å outwards.", "The crystal's gap in r²SCAN is 3.31 eV, and the vacancy leaves 1.0 holes in the valence band or near it.", "Many real oxides, nitrides and halides trap a hole on one or two anions beside a cation's vacancy, and a functional without exact exchange tends to spread it. So such a vacancy's empty levels may lie much deeper in the gap, and nothing here shows that it is a shallow acceptor.", "A learned potential (PET-OMat) gave DFT its first guess, and found no other low minimum by pushing the atoms around this vacancy. From the undistorted crystal, DFT reached the same energy."]}, "run_times": {"this_property": ["The learned potential PET-OMat, relaxations of a supercell with a vacancy (64 atoms, 1 defect position): 3.4 min on 16 vCPUs (AMD EPYC).", "r²SCAN relaxation in a fixed cell, 5 runs (8 k-points): from 24 s (65 atoms, 6 steps) to 74 s (64 atoms, 6 steps) on 16 vCPUs (Intel Xeon), summing to 4.5 min.", "r²SCAN single point, 7 runs: from 35 s (64 atoms, 8 k-points, spin-polarised) to 2.4 min (64 atoms, 18 k-points, spin-polarised) on 16 vCPUs (Intel Xeon), summing to 8.3 min.", "r²SCAN single point, 2 runs (13 atoms): 15 s (40 k-points) and 25 s (90 k-points) on 4 vCPUs (Intel Xeon).", "Together these used 4.4 vCPU-hours.", "Its runs, timed or not, include those on the perfect crystal, but not any shared ones behind its element's energy."]}}